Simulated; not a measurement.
{"formula": "SrCuScSe3", "space_group": "P2_1/m", "property": "point defect", "of": {"defect": "La on Sr's site"}, "method": {"name": "HSE06 supercell at one k-point, with the atoms held where r²SCAN left them after a search in PBEsol, and corrected for its size", "program": "VASP 6.6.1, with our DFT code for the band gap and the permittivities, and pydefect 0.10.1 for the correction"}, "notes": ["Charges from +1 to −1 were calculated, in a supercell of 48 atoms whose images lie 10.4 Å apart. There, at one mean-value k-point, away from Γ, VASP relaxed ten defect structures with PBEsol, and then, with r²SCAN, the best at each charge that the defect held. A relaxation stops, often at its first step in the second functional, once it is predicted to gain under 4 meV more in the first or 8 meV in the second, and that gain is counted. One that runs out of steps may have up to 50 meV left. The size correction (after Kumagai and Oba) uses a static permittivity of 12.4 to 18.1 by axis.", "Only the nearest neighbours are listed, so longer bonds may be left out.", "A shallow level's depth isn't the hybrid's own, since the model takes its mass and permittivity from the study in r²SCAN.", "The remaining notes are on the crystal's structure and ground state.", "r²SCAN puts Cu's and Ag's filled d levels too high, so such a compound's gap is typically 0.6 to 1.1 eV too narrow, and can close."], "caution": "Some of these results are doubtful; see the notes after them.", "structure": {"cell": {"a": 8.25, "b": 3.975, "c": 8.936, "beta": 105.5}, "sites": [["Sr", "2e", 0.1986, 0.25, 0.2465], ["Cu", "2e", 0.0796, 0.25, 0.5853], ["Sc", "2e", 0.676, 0.25, 0.1618], ["Se", "2e", 0.1067, 0.25, 0.8649], ["Se", "2e", 0.5533, 0.25, 0.8432], ["Se", "2e", 0.7656, 0.25, 0.4726]], "relaxed_in": "r²SCAN", "starting_structure": "a calculated one from the Open Quantum Materials Database"}, "values": {"host_band_gap_eV": 1.3, "stable_charges": [1, 0], "transition_levels": [{"charges": "+1/0", "above_valence_band_eV": 1.27, "below_conduction_band_eV": 0.03, "kind": "shallow donor"}]}, "ground_state": {"method": "r²SCAN", "program": "our DFT code", "energy_above_hull_meV_per_atom": 6, "magnetic_order": "none"}, "notes_on_the_results": {"notes": ["VASP then ran HSE06 on two of the defect's structures and on the perfect cell, with the atoms held. Those are the states that were stable in r²SCAN or might become so, with any other spin that lay lowest in PBEsol but that neither of the two could hold, and the hybrid hasn't tested any other charge. The valence-band top is the perfect cell's highest level, moved by r²SCAN's step from its k-point to the true top, and the gap of 1.3 eV is HSE06's by our DFT code.", "As the Fermi level rises through the gap, the defect's charge goes from +1 to 0. (+1/0) is shallow: no deeper state of its electron was found, and a hydrogen-like model with a calculated band mass of 0.57 free-electron masses binds it by roughly 0.032 eV. No negative state was found to be stable in the gap.", "Counting from the valence-band top, the study from r²SCAN's energies, in the same gap, has (+1/0) shallow, about 0.032 eV from the conduction-band bottom by a hydrogen-like model.", "At a charge of +1, it has 7 Se at 3.08 to 3.28 Å and 3 Cu at 3.38 to 3.61 Å, where Sr had 7 Se at 3.11 to 3.29 Å and 3 Cu at 3.42 to 3.65 Å.", "In HSE06 some of the charge is in a band at a charge of 0, so that state is left out.", "Where La has a partly filled d or f shell, its levels are less sure, since its structures and spins come from semilocal functionals, and a hybrid too can misplace such a shell. At a charge of −1 the extra electrons spread widely from each of the search's usual starting structures that settled in PBEsol, whose conduction band lies too low. So four distorted starting structures were relaxed again at a k-point where that band lies 0.22 eV higher. None gave a settled structure with those electrons localised in the gap. A DX centre isn't ruled out.", "These further numbers aren't settled. A state at a charge of 0 isn't counted, since some of the charge is in a band. If it is counted, then by HSE06's own states, at +1 and 0, (+1/0) lies 0.08 eV inside the conduction band. The energy of so spread an electron depends on the cell. At its one k-point, the perfect crystal's lowest empty level lies 0.47 eV above the conduction-band bottom, and the electron gains up to 0.12 eV by exchange with itself.", "The remaining notes are on the crystal's structure and ground state.", "The crystal lies 6 meV per atom above another structure of this formula, one from OQMD in space group Cmcm."], "on_the_method": {"known_error": "Twenty donors' levels were 0.13 eV from measured ones on average, but the eight deeper than 0.1 eV were 0.3 off and the worst 1.2."}}, "run_times": {"this_property": ["Our DFT code, r²SCAN single point (12 atoms, 36 k-points): 12 s on 4 vCPUs (AMD EPYC).", "Our DFT code, HSE06 single point with band energies (12 atoms, 48 k-points, bands at 1 k-point): 1.7 min on 16 vCPUs (AMD EPYC).", "Our DFT code, r²SCAN single point with band energies (12 atoms, 72 k-points, bands at 4 k-points): 20 s on 4 vCPUs (AMD EPYC).", "Our DFT code, r²SCAN DFPT Γ-point phonons, permittivity and Born charges with their ground state (12 atoms, 144 k-points, further k-points of its own for the field's response): 2.5 min on 16 vCPUs (AMD EPYC).", "pydefect, finite-size charge corrections, 10 runs: 2 to 3 s each on 4 vCPUs (AMD EPYC), summing to 25 s.", "Its runs, timed or not, include those on the perfect crystal, and the semilocal search for the defect's structures."]}}